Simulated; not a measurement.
{"formula": "FeNi14P", "space_group": "P4/mmm", "property": "orbital make-up of the electronic states", "method": {"name": "r²SCAN, with Löwdin's projections of the states", "program": "our DFT code", "known_error": "In our tests on 61 crystals, our DFT code and VASP agreed within 0.05 eV on a centre and 1 point on a share nine times in ten, but another choice of orbitals often changes a share by 10 to 60% of itself, and typically moves a centre by 0.1 eV, or by 0.3 for an early metal's d and 0.7 for a metal's p."}, "notes": ["Our DFT code projects the states on free atoms' orbitals, made orthogonal by Löwdin's method, and our own script averages over energy, so counts and shares are approximate.", "A shell's centre is the mean energy of the middle 80% of its filled states, over all its element's atoms, and its marks are the means around their 10% and 90% points. Its count includes its share of the bonds, so a formally empty shell has one too.", "Energies are from the Fermi level, and states are counted down to −12 eV, or −17 for P 3p. A shell may have gaps between its marks, so its centre is a mean and needn't be a level. Weight in a distant band can pull a mark far out, and the centre too.", "Densities of states are of both spins, and are converged to about 5%, except beside narrow peaks and in dips. Those at the Fermi level are averaged over about 0.1 eV, so beside a steep edge they take in its tail.", "The rest of the states lies in shells that aren't named, such as most elements' outer s, or in no orbital, as between the atoms. Most metals' empty p shells aren't projected on, so their neighbours' counts and shares take in part of that weight.", "The remaining notes are on the crystal's structure and ground state.", "r²SCAN puts the magnetic metals Cr, Fe and Co too low in energy beside many of their compounds, so one that has been made can seem unstable, most of all where that element is among its competing phases.", "r²SCAN can give a metal moments that are too large, or that the real one lacks, and can choose the wrong order."], "values": {"filled_shells": {"Fe 3d": {"electrons_per_atom": 6.6, "centre_eV": -3.59, "lower_mark_eV": -5.3, "upper_mark_eV": -1.2}, "Ni 3d": {"electrons_per_atom": 8.8, "centre_eV": -2.34, "lower_mark_eV": -4.4, "upper_mark_eV": -0.8}, "P 3p": {"electrons_per_atom": 3.8, "centre_eV": -6.01, "lower_mark_eV": -8.0, "upper_mark_eV": -2.1}}, "states_at_the_fermi_level_per_eV_per_atom": 1.13, "mean_states_per_eV_per_atom_in_ranges_from_the_fermi_level": {"−1.5 to 0 eV": 1.65, "−0.3 to 0 eV": 1.03, "0 to 0.3 eV": 1.01, "0 to 1.5 eV": 0.68}, "shares_at_the_fermi_level_percent": {"Ni 3d": 89, "Fe 3d": 2, "P 3p": 2, "the rest": 8}, "states_at_the_fermi_level_per_eV_per_atom_of_its_element": {"Fe 3d": 0.41, "Ni 3d": 1.14, "P 3p": 0.27}}, "structure": {"cell": {"a": 4.948, "c": 6.899}, "sites": [["Fe", "1a", 0, 0, 0], ["Ni", "1b", 0, 0, 0.5], ["Ni", "1d", 0.5, 0.5, 0.5], ["Ni", "2e", 0, 0.5, 0.5], ["Ni", "2f", 0, 0.5, 0], ["Ni", "8r", 0.2524, 0.2524, 0.248], ["P", "1c", 0.5, 0.5, 0]], "relaxed_in": "r²SCAN", "starting_structure": "a calculated one from the Alexandria database"}, "ground_state": {"method": "r²SCAN", "program": "our DFT code", "energy_above_hull_meV_per_atom": 71, "magnetic_order": "ferromagnetic"}, "notes_on_the_results": {"notes": ["Within 1.5 eV of the Fermi level the density of states, per eV and atom and averaged over about 0.1 eV, is highest (3.08) at −1.10 eV. Within 1.5 eV of the Fermi level it is lowest (0.40) at +1.45 eV."]}, "run_times": {"this_property": ["Our DFT code, r²SCAN single point with density of states (16 atoms, 245 k-points, 1,690-point k-mesh for the density of states, spin-polarised): 82 s on 16 vCPUs (Intel Xeon)."]}}